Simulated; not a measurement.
{"formula": "Ba4Au3S", "space_group": "Pm", "property": "Mössbauer parameters", "of": {"nucleus": "197Au"}, "method": {"name": "r²SCAN", "program": "dft", "known_error": "Those of linear gold(I) were 11 to 38% too small, and those of square-planar gold(III) up to 1.9 mm/s off, most of all where the measured one is near zero."}, "notes": ["Spin–orbit coupling is left out, which can move the gradients at and beside Au. In our tests it moved some heavy elements' by next to nothing, and Bi's in Bi₂Se₃ by over half.", "The line was fitted to shifts from −1.47 to +2.45 mm/s, so one outside that range may be further off."], "caution": "Some of these results are doubtful; see the notes after them.", "values": {"sites": {"Au1": {"isomer_shift_mm_per_s": null, "quadrupole_splitting_mm_per_s": -0.42, "Vzz_1e21_V_per_m2": -3.92, "asymmetry": 0.04, "Vzz_axis": "at 47° to its shortest bond (to Ba)"}, "Au2": {"isomer_shift_mm_per_s": null, "quadrupole_splitting_mm_per_s": 1.43, "Vzz_1e21_V_per_m2": 13.3, "asymmetry": 0.28, "Vzz_axis": "at 76° to its shortest bond (to Au)"}, "Au3": {"isomer_shift_mm_per_s": null, "quadrupole_splitting_mm_per_s": 2.15, "Vzz_1e21_V_per_m2": 19.6, "asymmetry": 0.45, "Vzz_axis": "at 81° to its shortest bond (to Au)"}}}, "structure": {"cell": {"a": 6.501, "b": 4.786, "c": 8.964, "beta": 100.74}, "sites": [["Ba", "1a", 0, 0, 0], ["Ba", "1a", 0.0995, 0, 0.4819], ["Ba", "1b", 0.459, 0.5, 0.8047], ["Ba", "1b", 0.5737, 0.5, 0.3156], ["Au", "1a", 0.5146, 0, 0.0578], ["Au", "1a", 0.6427, 0, 0.6091], ["Au", "1b", 0.9222, 0.5, 0.7003], ["S", "1b", 0.0602, 0.5, 0.2525]], "relaxed_in": "r²SCAN", "starting_structure": "a calculated one from the Open Quantum Materials Database"}, "ground_state": {"method": "r²SCAN", "program": "dft", "energy_above_hull_meV_per_atom": 94, "magnetic_order": "none"}, "notes_on_the_results": {"notes": ["The parameters are for atoms at rest. Velocities are for the γ ray of 77.3 keV. The splitting has the sign of eQVzz, for the ground level's tabulated quadrupole moment Q of +547 mb (Stone, IAEA, INDC(NDS)-0833, 2021). A site's number counts its element's sites in the structure's order.", "At Au1 the isomer shift comes out as +8.90 mm/s.", "At Au1, a coarser mesh of k-points changes the quadrupole splitting by 0.03 mm/s.", "At Au2 the isomer shift comes out as +6.54 mm/s.", "At Au3 the isomer shift comes out as +6.80 mm/s.", "By Löwdin's projections in the DFT code, Au1's d orbitals hold 9.72 electrons, and dxy + dx²−y² − (dxz + dyz)/2 − dz² is 0.00, with z along the axis of Vzz; Au2's d orbitals hold 9.71 electrons, and dxy + dx²−y² − (dxz + dyz)/2 − dz² is +0.01, with z along the axis of Vzz; Au3's d orbitals hold 9.73 electrons, and dxy + dx²−y² − (dxz + dyz)/2 − dz² is 0.00, with z along the axis of Vzz. These counts move charge from anions to cations, so they compare only between sites with like neighbours, and to about 0.03 electron. A positive imbalance makes Vzz more positive, but uneven p orbitals, which aren't counted, often outweigh it.", "The isomer shift is against a source in Pt, from the density at the nucleus by a straight line that is fitted to the measured shifts of 12 sites. It misses those by nearly a fifth of their range, so the shift isn't given as a value.", "The remaining notes are on the crystal's structure and ground state.", "Spin–orbit coupling takes the ground state's density of states at the Fermi level from 0.35 to 0.42 per eV per atom."]}, "run_times": {"this_property": ["r²SCAN single point with electric field gradients (8 atoms, 1,456 k-points): 60 s on 16 vCPUs (Intel Xeon).", "r²SCAN single point with electric field gradients on a coarser k-mesh as a check (8 atoms, 700 k-points): 3.1 min on 4 vCPUs (Intel Xeon).", "r²SCAN single point (8 atoms, 336 k-points): 20 s on 16 vCPUs (Intel Xeon).", "Together these used 34 vCPU-minutes."]}}